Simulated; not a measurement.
{"formula": "Na6PbBr8", "space_group": "Fm-3m", "property": "Bader charges", "method": {"name": "r²SCAN+rVV10, with Bader's analysis of the density", "program": "our DFT code", "known_error": "In our tests on over 100 crystals, our DFT code's and VASP's mean charges of an element differed by 0.01 e in the median, and by about 0.3 e at most, in perchlorates, where our DFT code's match a calculation with all the electrons."}, "notes": ["Sites are numbered by element in the order of the structure's list, and are given only where an element's atoms differ by 0.05 e or more.", "A Bader charge is not an oxidation state: in a salt it's usually smaller, and in an alloy it also counts how the atoms share the space.", "Our own script averages the atoms' charges, and gives any maximum of the density on a bond between two like atoms of a non-metal or metalloid to those atoms.", "The values leave out spin–orbit coupling.", "The remaining notes are on the crystal's structure and ground state.", "Without spin–orbit coupling, the gap in r²SCAN+rVV10 of a halide of Tl or Pb is typically about 10% too narrow.", "With spin–orbit coupling a gap in r²SCAN+rVV10 is usually too narrow, so it needn't be nearer the real one than the gap without."], "structure": {"cell": {"a": 11.863}, "sites": [["Na", "24d", 0, 0.25, 0.25], ["Pb", "4a", 0, 0, 0], ["Br", "8c", 0.25, 0.25, 0.25], ["Br", "24e", 0.2538, 0, 0]], "relaxed_in": "r²SCAN+rVV10", "starting_structure": "a calculated one from the Alexandria database"}, "values": {"mean_charges_e": {"Na": 0.88, "Pb": 1.14, "Br": -0.8}, "charges_of_unlike_sites_e": {"Br1": -0.87, "Br2": -0.77}, "mean_basin_volumes_Å3": {"Na": 9.6, "Pb": 24.4, "Br": 41.7}}, "ground_state": {"method": "r²SCAN+rVV10", "program": "our DFT code", "energy_above_hull_meV_per_atom": 13, "magnetic_order": "none"}, "run_times": {"this_property": ["Our DFT code, r²SCAN+rVV10 single point with Bader charges (15 atoms, 5×5×5 k-mesh): 13 s on 4 vCPUs (AMD EPYC)."]}}